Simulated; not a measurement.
{"formula": "GaSiF5", "space_group": "Immm", "property": "Bader charges", "method": {"name": "r²SCAN, with Bader's analysis of the density", "program": "our DFT code", "known_error": "In our tests on over 100 crystals, our DFT code's and VASP's mean charges of an element differed by 0.01 e in the median, and by about 0.3 e at most, in perchlorates, where our DFT code's match a calculation with all the electrons."}, "notes": ["A Bader charge is not an oxidation state: in a salt it's usually smaller, and in an alloy it also counts how the atoms share the space.", "Our own script averages the atoms' charges, and gives any maximum of the density on a bond between two like atoms of a non-metal or metalloid to those atoms.", "The remaining notes are on the crystal's structure and ground state.", "The gap of a halide in r²SCAN is typically 25 to 35% too narrow, by our tests."], "structure": {"cell": {"a": 3.575, "b": 7.304, "c": 8.301}, "sites": [["Ga", "2a", 0, 0, 0], ["Si", "2c", 0.5, 0.5, 0], ["F", "2d", 0.5, 0, 0.5], ["F", "4h", 0, 0.2283, 0.5], ["F", "4i", 0, 0, 0.3013]], "relaxed_in": "r²SCAN", "starting_structure": "a calculated one from the Alexandria database"}, "values": {"mean_charges_e": {"Ga": 0.96, "Si": 3.42, "F": -0.88}, "mean_basin_volumes_Å3": {"Ga": 23.3, "Si": 2.4, "F": 15.3}}, "ground_state": {"method": "r²SCAN", "program": "our DFT code", "energy_above_hull_meV_per_atom": 131, "magnetic_order": "none"}, "notes_on_the_results": {"notes": ["The basins leave out 6% of the cell, where the density is under 0.001 electrons per bohr³."]}, "run_times": {"this_property": ["Our DFT code, r²SCAN single point with Bader charges (7 atoms, 375 k-points): 9 s on 4 vCPUs (AMD EPYC)."]}}